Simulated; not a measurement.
{"title": "HF replacing Cl on (*N)₂(*NH)SiCl, with H₂O as the proton's relay, on β-Si₃N₄(0001) with 6.0 Cl and 6.0 NH per nm²", "sort": "exchange of an end group", "process": "chemical etching, by neutral molecules or atoms in a vacuum, with no ions, light or solvent", "equation": "(*N)₂(*NH)SiCl + HF(g) + H₂O(g) → (*N)₂(*NH)SiF + HCl(g) + H₂O(g)", "notation": "A star marks an atom that is bound to the rest of the solid, a dot a dangling bond, and (g) one molecule or atom in the gas.", "surface": "β-Si₃N₄(0001) with 6.0 Cl and 6.0 NH per nm².", "molecules": ["HF, hydrogen fluoride", "H₂O, water"], "series": [{"series": "A molecule breaks one of a surface atom's bonds (the etchant: HF; the surface: β-Si₃N₄(0001) with 6.0 Cl and 6.0 NH per nm²; the site: 1; the bond: to Cl; the atom's end groups: Cl; the atom's bonds to the solid: 3)", "what_changes": "the proton's relay", "here": "H₂O"}, {"series": "A molecule breaks one of a surface atom's bonds (the etchant: HF; the proton's relay: H₂O; the atom's end groups: Cl; the atom's bonds to the solid: 3; the kind of bond: an end group's)", "what_changes": "the surface and its site", "here": "β-Si₃N₄(0001) with 6.0 Cl and 6.0 NH per nm²; site 1; (*N)₂(*NH)SiCl; bond to Cl"}], "method": {"slab": "The slab was cut from the bulk crystal, with five atomic planes. Its lowest layers are held at the bulk's places, and their cut bonds are capped with H. Its top was annealed with the learned potential PET-MAD-S 1.6, and r²SCAN+rVV10 then chose among several forms. For this record DFT relaxed all but the 60 held atoms of the slab's 141 (Si₄₅N₆₀H₂₇Cl₉), in a periodic cell of 13.16 by 13.16 Å at 120° (1.50 nm²) that is 25 Å high. The cell's sides and the held atoms' places were set beforehand, with our DFT code, another plane-wave PAW code.", "dft": "Plane-wave PAW DFT in VASP 6.6.1, with a cutoff of 500 eV, the Γ point alone, Gaussian smearing of 0.01 eV and a dipole correction. Each gas is one molecule in a box, at the same cutoff. The PAW datasets are VASP's Cl_h, F_GW_new, H_GW, N_GW_new, O_GW_new and Si, whose projectors are applied in real space on slabs. Structures were converged on r²SCAN+rVV10's own forces, to 0.03 eV/Å unless a doubt says otherwise, by our optimiser, in which a learned potential only chooses the next point. Each energy is then a single point from a fresh start, with its total moment held at a whole number. Where a closed shell on a slab had orbitals that polarise easily, or a narrow gap, a start with opposed moments was tried too, and a triplet if that won, if the gap was narrow or, in r²SCAN+rVV10, if one atom had filled and empty levels close together. A molecule with a small gap was tried at other total moments. Other methods began from r²SCAN+rVV10's moments, and on a slab kept an open shell's total. The lowest state is given, and that search can miss a lower one. The values in HSE06-D3(BJ), rev-vdW-DF2 and RPBE are such single points on r²SCAN+rVV10's structures, and not those methods' own minima or saddles. RPBE has no dispersion term, so can put a state that dispersion binds, as it does a large adsorbed molecule, far too high. Short launches in RPBE start each run, seed its spins, and print the charges of r²SCAN+rVV10's orbitals, which they then hold still. Their energies and forces, of which VASP can warn, aren't used. HSE06's exact exchange is on VASP's coarser grid (PRECFOCK = Fast), which by an estimate puts about 1% of such cases off by 0.02 to 0.05 eV, or over 10% of a small value.", "search": "Paths were searched with the potential PET-MAD (PET-MAD-S 1.6, learned from r²SCAN without spin), with D3(BJ) added. From 1 choice of reacting atoms it relaxed 179 poses with the bonds half made, tried to climb from 28 of them to saddles, and drove the bonds from 16 other starts, and found 40 paths, repeats included. 9 of the lowest paths were then tried in DFT. The record gives one that runs downhill from the gas if there is one, and otherwise the lowest, preferring those without side reactions. Each saddle has a negative curvature in DFT, and was followed down on both sides. A lower path, or another reaction altogether, may exist. Any barrier between the gas and the path's start wasn't searched for in DFT. Beside those counts, a second search from 36 new starts, with another learned potential, offered DFT two further paths. The path that is given came from it. The lowest product was also sought by a second search, from new starts. Adsorbed forms were then sought again, by 236 relaxations on PET-MAD, this time also keeping those in which a proton passes to a base. DFT relaxed none of the new forms.", "clusters": "A value “on a cluster” is the slab's in HSE06-D3(BJ), plus the named method's less HSE06-D3(BJ)'s on H9ClFN3OSi, which is cut from each structure around the reacting atoms, with H on its 5 cut bonds. A gas is its own cluster. Those runs are PySCF's, all-electron and scalar-relativistic (X2C), with density fitting and no counterpoise correction. The functionals are in x2c-TZVPPall with added diffuse functions, and the VV10 and rVV10 terms are evaluated on densities that were converged without them. CCSD(T) is on restricted Hartree–Fock orbitals in x2c-TZVPPall, with a frozen core, and without the empty natural orbitals that MP2 and HSE06 hardly fill. MP2 adds those orbitals and the step to x2c-QZVPPall with diffuse functions, without extrapolating. Whatever the cluster leaves out, such as most of a molecule's binding by dispersion, stays the hybrid's. As a test of the cut, the change from r²SCAN+rVV10 to HSE06-D3(BJ) in the barrier differs by 0.07 eV between cluster and slab, or 5% of that value. In six steps of deposition, ωB97M-V's values on a cluster lay a mean 0.07 eV (6%) from its values on the whole slab in our DFT code, mostly binding more, and 0.19 eV (25%) for one adsorption.", "zero_point_terms": "They are harmonic, from the vibrations of 11 atoms at and around the reacting bonds, with all the others held. DFT's are from central differences of 0.03 Å, which soften the turning of an X–H, so that a free H₂'s or HF's reads up to about 200i cm⁻¹. "}, "known_errors": ["Where 17 saddles from the same search were set against experiments, mostly for small molecules on silicon and metals, r²SCAN+rVV10's energy from the gas was off by 0.38 eV on average (70% of their mean size), and too low in 16. Against seven measured activation energies of eliminations from silanes, halodisilanes and germanes in the gas, r²SCAN+rVV10 with zero-point terms was off by 0.18 eV on average (8%), and missed our mark on the changes between like reactions (0.28 eV off, or about 100% of their mean size). On those molecules ωB97M-V (7%) and CCSD(T) (5%) met our marks. The highest step of one atom's removal didn't predict the measured activation energies of eight whole etches of Si and SiO₂, and missed our mark. Three of those, all by halogens or their atoms, had a stage for which no path to a stable product was found, and the other five were off by 0.8 eV on average (about 80%). These checks, and any counts of repeated searches, are from calculations in our DFT code, another code. The quickest 26 of 28 steps that were searched afresh in both codes had the same sort of outcome, though in one a search found only a part of the path. Their r²SCAN+rVV10 barriers and other energies differed by a mean 0.018 eV (under 2%), and by at most 0.05 eV but for two reaction energies (0.13 and 0.28 eV), whose searches probably found different products. The other 2 weren't compared.", "In a random 44 steps with a whole barrier, a harder search from another seed moved that by a mean 0.04 eV (3%), and lowered no highest saddle by over 0.05 eV, but in two it found only a barrier 0.3 or 0.5 eV (5 or 48%) higher. Of eight with a partial or stray path, it lowered one by 1.05 eV (75% of those barriers' mean). Of 11 with no barrier, it gave a saddle in one. ", "Energies are electronic ones, extrapolated to no smearing, with no zero-point, thermal or entropy terms and no spin–orbit coupling. They hold for this slab and coverage, and the slab's size wasn't varied for this case.", "A lower adsorbed form may still lie nearby. "], "reacting_bonds": {"mechanism_searched": "The reacting Si atom gains F, and the Cl atom from which it parts gains H. The proton goes by way of H₂O, which takes it and gives up one of its own.", "site_and_mechanism": "by a relay", "bonds_to_form": ["Si85–F142", "O144–H143", "Cl133–H145"], "bonds_to_break": ["F142–H143", "O144–H145", "Si85–Cl133"]}, "outcome": "One saddle was found on the path.", "values": [{"quantity": "barrier", "definition": "The energy of the saddle less that of the adsorbed complex. The path itself starts 0.05 eV above the latter, and no barrier between those two was calculated.", "eV": {"r²SCAN+rVV10": 1.37, "CCSD(T) on a cluster": 1.57, "HSE06-D3(BJ)": 1.48, "rev-vdW-DF2": 1.26, "RPBE": 1.58, "ωB97M-V on a cluster": 1.44}, "agreement": "The slab's 3 methods with dispersion span 0.22 eV, or 16% of r²SCAN+rVV10's value.", "zero_point_term_to_add_eV": {"r²SCAN+rVV10": 0.01}}, {"quantity": "saddle's energy from the gas", "definition": "The energy of the saddle less that of the reactants apart. It's negative where the saddle lies below the gas's level.", "eV": {"r²SCAN+rVV10": 0.56, "CCSD(T) on a cluster": 1.02, "HSE06-D3(BJ)": 0.85, "rev-vdW-DF2": 0.61, "RPBE": 1.63, "ωB97M-V on a cluster": 0.84}, "agreement": "The slab's 3 methods with dispersion agree on the sign, and span 0.29 eV, or 52% of r²SCAN+rVV10's value. RPBE, without dispersion, has the same sign as r²SCAN+rVV10.", "zero_point_term_to_add_eV": {"r²SCAN+rVV10": 0.18}}, {"quantity": "reverse barrier", "definition": "The energy of the saddle less that of the path's end.", "eV": {"r²SCAN+rVV10": 1.9, "CCSD(T) on a cluster": 2.14, "HSE06-D3(BJ)": 1.98, "rev-vdW-DF2": 1.78, "RPBE": 2.4, "ωB97M-V on a cluster": 1.99}, "agreement": "The slab's 3 methods with dispersion span 0.20 eV, or 11% of r²SCAN+rVV10's value.", "zero_point_term_to_add_eV": {"r²SCAN+rVV10": 0.09}}, {"quantity": "largest rise", "definition": "Each method's own largest rise from one state to a later one, between the reactants and the products, among the states that it calculated. In r²SCAN+rVV10 it's from the adsorbed complex to the saddle.", "eV": {"r²SCAN+rVV10": 1.37, "CCSD(T) on a cluster": 1.57, "HSE06-D3(BJ)": 1.48, "rev-vdW-DF2": 1.26, "RPBE": 1.63, "ωB97M-V on a cluster": 1.44}, "agreement": "The slab's 3 methods with dispersion span 0.22 eV, or 16% of r²SCAN+rVV10's value.", "zero_point_term_to_add_eV": {"r²SCAN+rVV10": 0.01}}, {"quantity": "adsorption energy", "definition": "The energy of the adsorbed complex less that of the reactants apart. It's negative where the gas binds, before it reacts. Only places near the reacting sites were searched.", "eV": {"r²SCAN+rVV10": -0.81, "CCSD(T) on a cluster": -0.55, "HSE06-D3(BJ)": -0.63, "rev-vdW-DF2": -0.65, "RPBE": 0.05, "ωB97M-V on a cluster": -0.6}, "agreement": "The slab's 3 methods with dispersion agree on the sign, and span 0.18 eV, or 22% of r²SCAN+rVV10's value. RPBE, without dispersion, has the opposite sign to r²SCAN+rVV10.", "zero_point_term_to_add_eV": {"r²SCAN+rVV10": 0.17}}, {"quantity": "reaction energy", "definition": "The energy of the products apart less that of the reactants apart. It's negative where the step releases energy. The surface after was relaxed from this path's end, and may not be in its lowest form.", "eV": {"r²SCAN+rVV10": -0.63, "CCSD(T) on a cluster": -0.56, "HSE06-D3(BJ)": -0.46, "rev-vdW-DF2": -0.54, "RPBE": -0.74, "ωB97M-V on a cluster": -0.53}, "agreement": "The slab's 3 methods with dispersion agree on the sign, and span 0.17 eV, or 27% of r²SCAN+rVV10's value. RPBE, without dispersion, has the same sign as r²SCAN+rVV10.", "zero_point_term_to_add_eV": {"r²SCAN+rVV10": -0.03}}, {"quantity": "reaction energy before anything leaves", "definition": "The energy of the path's end less that of the reactants apart.", "eV": {"r²SCAN+rVV10": -1.34, "CCSD(T) on a cluster": -1.13, "HSE06-D3(BJ)": -1.13, "rev-vdW-DF2": -1.18, "RPBE": -0.77, "ωB97M-V on a cluster": -1.15}, "agreement": "The slab's 3 methods with dispersion agree on the sign, and span 0.21 eV, or 16% of r²SCAN+rVV10's value. RPBE, without dispersion, has the same sign as r²SCAN+rVV10.", "zero_point_term_to_add_eV": {"r²SCAN+rVV10": 0.09}}, {"quantity": "desorption energy of what leaves", "definition": "The energy of the products apart less that of the path's end. It includes the surface's relaxation afterwards, and no barrier to it was searched for.", "eV": {"r²SCAN+rVV10": 0.71, "CCSD(T) on a cluster": 0.57, "HSE06-D3(BJ)": 0.68, "rev-vdW-DF2": 0.64, "RPBE": 0.03, "ωB97M-V on a cluster": 0.62}, "agreement": "The slab's 3 methods with dispersion agree on the sign, and span 0.07 eV, or 10% of r²SCAN+rVV10's value.", "zero_point_term_to_add_eV": {"r²SCAN+rVV10": -0.12}}], "rate_constants": {"about": "log₁₀ of rates in s⁻¹ over one saddle at one site, by harmonic transition-state theory. Each takes its method's energies, and r²SCAN+rVV10's quantum vibrations of the atoms that the zero-point terms cover, with those under 50 cm⁻¹ raised to that. The spread is that of the methods with dispersion. It isn't the whole error, since tunnelling, other paths, anharmonic motion and the other atoms' entropy are left out. None is given where a barrier is too low for the theory, or from a molecule that the method binds by under 3kT. They haven't been checked against measurements, and aren't rates of growth or etching.", "tables": [{"of": "From the adsorbed complex over the saddle. The molecule can desorb instead, so this doesn't rank gases by how readily they react.", "rates": [{"celsius": 25, "log10_per_second": {"r²SCAN+rVV10": -11.9, "CCSD(T) on a cluster": -15.3, "HSE06-D3(BJ)": -13.7, "rev-vdW-DF2": -10.1, "RPBE": null, "ωB97M-V on a cluster": -13.2}, "spread_in_decades": 5.2}, {"celsius": 250, "log10_per_second": {"r²SCAN+rVV10": -2.2, "CCSD(T) on a cluster": -4.1, "HSE06-D3(BJ)": -3.2, "rev-vdW-DF2": -1.2, "RPBE": null, "ωB97M-V on a cluster": -2.9}, "spread_in_decades": 2.9}, {"celsius": 600, "log10_per_second": {"r²SCAN+rVV10": 2.9, "CCSD(T) on a cluster": 1.7, "HSE06-D3(BJ)": 2.3, "rev-vdW-DF2": 3.5, "RPBE": null, "ωB97M-V on a cluster": 2.4}, "spread_in_decades": 1.8}]}, {"of": "Backwards from the path's end over the saddle. The molecule can desorb instead, so this doesn't rank gases by how readily they react.", "rates": [{"celsius": 25, "log10_per_second": {"r²SCAN+rVV10": -23.3, "CCSD(T) on a cluster": -27.4, "HSE06-D3(BJ)": -24.6, "rev-vdW-DF2": -21.3, "RPBE": null, "ωB97M-V on a cluster": -24.7}, "spread_in_decades": 6.1}, {"celsius": 250, "log10_per_second": {"r²SCAN+rVV10": -9.2, "CCSD(T) on a cluster": -11.6, "HSE06-D3(BJ)": -10.0, "rev-vdW-DF2": -8.1, "RPBE": null, "ωB97M-V on a cluster": -10.1}, "spread_in_decades": 3.5}, {"celsius": 600, "log10_per_second": {"r²SCAN+rVV10": -1.9, "CCSD(T) on a cluster": -3.3, "HSE06-D3(BJ)": -2.3, "rev-vdW-DF2": -1.2, "RPBE": null, "ωB97M-V on a cluster": -2.4}, "spread_in_decades": 2.1}]}]}, "notes": ["A separate search over sites and conformers found no product of this equation alone that lies more than 0.05 eV below this path's."], "states": {"about": "All of these are r²SCAN+rVV10's, unless a key names another method. An atom's number is its place in the cell, and a bonded neighbour is any atom within about 1.3 times the sum of the covalent radii, which at a saddle can be a mere contact. Energies count from the surface before the step, with any arriving gas far away. An imaginary wavenumber is from DFT's curvature along a direction that the optimiser's model gave, so its size is roughly a lower limit. Stiff vibrations are the harmonic ones above 1300 cm⁻¹, of the atoms around the reacting bonds alone. A slab's gap and edges are those of the whole thin slab at its k-points, surface states and underside included, so they aren't the material's own. Where a molecule has no bound empty level, its LUMO is a state of its box. The dipole is the whole cell's, and is positive where its positive end is on top. Bader's charges are from VASP's smooth valence density, in basins that critic2 found, and in tests lay up to 0.23 e from those of our DFT code (about 6% of Si's, and 10% of H's). ", "in_order": [{"state": "the surface before the step", "is": "a minimum", "lengths_Å": {"Si85–Cl133": 2.07}, "stiff_vibrations_per_cm": [3522], "bonded_neighbours_Å": {"Si85": "N99 1.69, N94 1.71, N79 1.73, Cl133 2.07", "Cl133": "Si85 2.07"}, "bader_charges_e": {"Si85": 3.06, "Cl133": -0.76}, "gap_eV": {"r²SCAN+rVV10": 4.57, "HSE06-D3(BJ)": 4.97}, "band_edges_from_the_vacuum_eV": {"r²SCAN+rVV10": {"highest_filled": -6.42, "lowest_empty": -1.85}, "HSE06-D3(BJ)": {"highest_filled": -7.06, "lowest_empty": -2.09}}, "dipole_e_Å": -1.08}, {"state": "the first arriving gas", "is": "a molecule of HF", "lengths_Å": {"F142–H143": 0.92}, "stiff_vibrations_per_cm": [4055], "bonded_neighbours_Å": {"F142": "H143 0.92", "H143": "F142 0.92"}, "bader_charges_e": {"F142": -0.77, "H143": 0.77}, "homo_lumo_gap_eV": {"r²SCAN+rVV10": 9.72, "HSE06-D3(BJ)": 10.73}}, {"state": "the second arriving gas", "is": "a molecule of H₂O", "lengths_Å": {"O144–H145": 0.96}, "stiff_vibrations_per_cm": [1629, 3778, 3882], "bonded_neighbours_Å": {"O144": "H145 0.96, H146 0.96", "H145": "O144 0.96"}, "bader_charges_e": {"O144": -1.25, "H145": 0.62}, "homo_lumo_gap_eV": {"r²SCAN+rVV10": 7.19, "HSE06-D3(BJ)": 7.95}}, {"state": "the adsorbed complex", "is": "a minimum off the path, the lowest that was found with the gas whole, which may lie at another site", "energy_eV": -0.81, "lengths_Å": {"O144–H143": 1.54, "F142–H143": 0.98, "O144–H145": 0.97, "F142–H127": 2.15, "F142–H130": 2.21}, "stiff_vibrations_per_cm": [1622, 2966, 3530, 3717, 3795], "bonded_neighbours_Å": {"H127": "N103 1.02", "H130": "N97 1.02", "F142": "H143 0.98", "H143": "F142 0.98", "O144": "H145 0.97, H146 0.97", "H145": "O144 0.97"}, "bader_charges_e": {"H127": 0.48, "H130": 0.5, "F142": -0.82, "H143": 0.76, "O144": -1.28, "H145": 0.66, "sum over the atoms from the gas": -0.02}, "gap_eV": {"r²SCAN+rVV10": 4.58, "HSE06-D3(BJ)": 4.97}, "dipole_e_Å": -0.97}, {"state": "the path's start", "is": "a minimum", "energy_eV": -0.77, "lengths_Å": {"Si85–F142": 4.14, "O144–H143": 1.62, "Cl133–H145": 3.15, "F142–H143": 0.96, "O144–H145": 0.96, "Si85–Cl133": 2.07}}, {"state": "the saddle", "is": "a saddle", "energy_eV": 0.56, "lengths_Å": {"Si85–F142": 1.79, "O144–H143": 1.06, "Cl133–H145": 2.03, "F142–H143": 1.37, "O144–H145": 1.01, "Si85–Cl133": 2.54}, "angles_deg": {"H143–F142–Si85": 119, "Cl133–Si85–F142": 71, "F142–H143–O144": 159, "H145–O144–H143": 95, "O144–H145–Cl133": 140, "Si85–Cl133–H145": 94}, "stiff_vibrations_per_cm": [1365, 1601, 1664, 2323, 3079, 3311, 3524], "bonded_neighbours_Å": {"Si85": "N99 1.70, N94 1.74, N79 1.81, F142 1.79, Cl133 2.54", "Cl133": "Si85 2.54", "F142": "Si85 1.79", "H143": "O144 1.06", "O144": "H146 0.99, H145 1.01, H143 1.06", "H145": "O144 1.01"}, "bader_charges_e": {"Si85": 3.04, "Cl133": -0.7, "F142": -0.84, "H143": 0.71, "O144": -1.3, "H145": 0.68}, "gap_eV": {"r²SCAN+rVV10": 4.22, "HSE06-D3(BJ)": 4.97}, "dipole_e_Å": -0.77}, {"state": "the path's end", "is": "a minimum", "energy_eV": -1.34, "lengths_Å": {"Si85–F142": 1.59, "O144–H143": 0.96, "Cl133–H145": 1.34, "F142–H143": 2.44, "O144–H145": 1.64, "Si85–Cl133": 4.58}, "stiff_vibrations_per_cm": [1625, 2210, 3527, 3686, 3808], "bonded_neighbours_Å": {"Si85": "F142 1.59, N99 1.68, N94 1.71, N79 1.71", "Cl133": "H145 1.34", "F142": "Si85 1.59", "H143": "O144 0.96", "O144": "H143 0.96, H146 0.97", "H145": "Cl133 1.34"}, "bader_charges_e": {"Si85": 3.15, "Cl133": -0.48, "F142": -0.86, "H143": 0.63, "O144": -1.24, "H145": 0.43}, "gap_eV": {"r²SCAN+rVV10": 4.59, "HSE06-D3(BJ)": 4.97}, "dipole_e_Å": -1.33}, {"state": "the surface after the step", "is": "a minimum", "lengths_Å": {"Si85–F142": 1.6}, "stiff_vibrations_per_cm": [3519], "bonded_neighbours_Å": {"Si85": "F142 1.60, N99 1.69, N94 1.71, N79 1.72", "F142": "Si85 1.60"}, "bader_charges_e": {"Si85": 3.16, "F142": -0.86}, "gap_eV": {"r²SCAN+rVV10": 4.59, "HSE06-D3(BJ)": 4.97}, "band_edges_from_the_vacuum_eV": {"r²SCAN+rVV10": {"highest_filled": -6.41, "lowest_empty": -1.82}, "HSE06-D3(BJ)": {"highest_filled": -7.06, "lowest_empty": -2.09}}, "dipole_e_Å": -1.08}, {"state": "the first leaving gas", "is": "a molecule of HCl", "lengths_Å": {"Cl133–H145": 1.28}, "stiff_vibrations_per_cm": [2971], "bonded_neighbours_Å": {"Cl133": "H145 1.28", "H145": "Cl133 1.28"}, "bader_charges_e": {"Cl133": -0.29, "H145": 0.29}, "homo_lumo_gap_eV": {"r²SCAN+rVV10": 7.8, "HSE06-D3(BJ)": 8.3}}, {"state": "the second leaving gas", "is": "a molecule of H₂O", "lengths_Å": {"O144–H143": 0.96}, "stiff_vibrations_per_cm": [1632, 3777, 3881], "bonded_neighbours_Å": {"H143": "O144 0.96", "O144": "H146 0.96, H143 0.96"}, "bader_charges_e": {"H143": 0.62, "O144": -1.23}, "homo_lumo_gap_eV": {"r²SCAN+rVV10": 7.2, "HSE06-D3(BJ)": 7.96}}]}, "structures": {"about": "Positions in Å of the reacting groups and the atoms that hold them, with the vacuum along +z. The minima and saddles are r²SCAN+rVV10's. The slab is periodic in its plane, so two bonded atoms may be printed a cell apart.", "the path's start": "N79 1.98 1.39 11.55; Si85 1.53 2.22 12.99; N94 2.19 3.80 13.08; N99 -0.14 2.39 12.93; Cl133 2.07 1.32 14.77; F142 -0.38 2.71 16.63; H143 0.46 3.10 16.85; O144 1.90 3.77 17.15; H145 2.58 3.10 17.33; H146 2.19 4.19 16.33", "the saddle": "N79 1.96 1.40 11.66; Si85 1.48 2.20 13.21; N94 2.22 3.77 13.17; N99 -0.17 2.41 12.87; Cl133 3.11 0.96 14.70; F142 0.91 2.29 14.91; H143 1.69 2.95 15.82; O144 2.51 3.18 16.44; H145 3.05 2.37 16.16; H146 2.99 3.94 16.01", "the path's end": "N79 1.99 1.39 11.52; Si85 1.53 2.22 12.95; N94 2.19 3.79 13.10; N99 -0.14 2.40 12.91; Cl133 3.83 0.22 16.37; F142 1.95 1.42 14.26; H143 1.74 2.82 16.25; O144 2.55 2.88 16.76; H145 3.27 1.42 16.57; H146 3.07 3.56 16.31"}, "notes_on_the_results": {"doubts": ["The crystal's own narrow channels run straight through the slab, to its held back. Its lowest empty level lies at its back."]}, "run_times": ["search for the step's paths with the learned potential PET-MAD and D3(BJ) (146 atoms): 4,385 s on 16 vCPUs (AMD EPYC).", "starts for a second search with the learned potential PET-MAD and D3(BJ) (146 atoms): 461 s on 8 vCPUs (AMD EPYC).", "searches for saddles and their ends with a learned potential, and not DFT (146 atoms): 85 s on one shared H100.", "single points on a second search's paths with the learned potential PET-MAD and D3(BJ) (146 atoms): 181 s on 4 vCPUs (AMD EPYC).", "search for the lowest product with the learned potential PET-MAD and D3(BJ), 2 runs (143 to 146 atoms): 349 to 372 s each on 16 vCPUs (AMD EPYC).", "first guesses at the step's saddles with the learned potential PET-MAD and D3(BJ) (143 atoms): 495 s on 16 vCPUs (AMD EPYC).", "relaxations with a learned potential, and not DFT (141 atoms): 21 s on one shared H100.", "checks of the proposed structures with the learned potential PET-MAD and D3(BJ) (143 atoms): 55 s on 8 vCPUs (AMD EPYC).", "search for adsorbed complexes with the learned potential PET-MAD and D3(BJ), 2 runs (146 atoms): 697 to 889 s each on 16 vCPUs (AMD EPYC).", "single points of a molecule or a capped cluster in HSE06-D3(BJ), ωB97M-V, r²SCAN+rVV10, in a triple-zeta basis, in PySCF, 9 runs (2 to 16 atoms): 10 to 141 s each on 8 vCPUs (AMD EPYC).", "CCSD(T) of a molecule or a capped cluster in a triple-zeta basis, with MP2 in a quadruple-zeta one, in PySCF, 6 runs (2 to 11 atoms): 6 to 66 s each on 8 vCPUs (AMD EPYC).", "CCSD(T) of a molecule or a capped cluster in a triple-zeta basis, with MP2 in a quadruple-zeta one, in PySCF, 3 runs (16 atoms): 229 to 254 s each on 16 vCPUs (AMD EPYC)."]}